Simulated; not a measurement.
{"formula": "KZn2Ge2", "space_group": "I4/mmm", "property": "optical response and colour of a metal", "method": {"name": "r²SCAN", "program": "dft", "known_error": "In our tests on 21 metals, its reflectance near 633 nm missed the measured one by 4 percentage points in the median, but by 19 to 28 in copper, TiN and AuAl₂, and in an earlier test by 38 in VN."}, "notes": ["The spectrum is that of independent particles, without local fields or spin–orbit coupling. The free electrons' damping isn't calculated, but taken as 0.1 eV. The transitions between bands are smeared by 0.1 eV, and their lifetimes, which would smooth peaks and dips, are left out.", "A reflectance is a flat surface's at normal incidence, and the colour is that of its mirror reflection in daylight. They and ε are means over polarisations. The film is free-standing and has that mean ε, and the sunlight is AM1.5G. The sphere is far smaller than the wavelength, and a value for a range is a mean over photon energy.", "The lowest plasmon is taken as the first energy at which ε₁ rises through zero with an ε₂ under 2, or under 5 if that zero is sharp. The strongest peak of energy loss can lie far higher. Over 8 eV ε₁ often grazes zero, so the plasmon can be many eV wide, and another zero could have counted. Its energy hasn't been tested against measurement."], "values": {"unscreened_plasma_energy_of_free_electrons_eV": 4.58, "least_unscreened_plasma_energy_over_polarisations_eV": 4.04, "polarisation_of_plasmon_and_onset": "across c", "lowest_plasmon_eV": 12.78, "interband_onset_eV": null, "reflectance_percent": {"450 nm": 52, "550 nm": 50, "633 nm": 41, "650 nm": 39}, "permittivity_at_633_nm": {"ε1": 20, "ε2": 7.9}, "interband_ε2": {"0.5 eV": 5.4, "0.75 eV": 6.7, "1 eV": 6.9, "1.25 eV": 6.8, "1.5 eV": 4.3, "2 eV": 9.9, "3 eV": 21, "5 eV": 8.5}, "colour_CIELAB": {"L*": 75, "a*": -4, "b*": -4, "C*": 6}, "sunlight_absorbed_by_an_opaque_piece_percent": 52, "daylight_through_a_10_nm_film_percent": 20, "width_of_hyperbolic_range_eV": 0.0, "absorption_of_a_small_sphere_in_water_um2_per_um3": {"400 to 700 nm": 8.4, "700 to 1350 nm": 10}, "mean_interband_ε2_from_800_to_2500_nm": 6.2}, "structure": {"cell": {"a": 4.366, "c": 10.703}, "sites": [["K", "2a", 0, 0, 0], ["Zn", "4d", 0, 0.5, 0.25], ["Ge", "4e", 0, 0, 0.3812]], "relaxed_in": "r²SCAN", "starting_structure": "a calculated one from the Alexandria database"}, "ground_state": {"method": "r²SCAN", "program": "dft", "energy_above_hull_meV_per_atom": 41, "magnetic_order": "none"}, "notes_on_the_results": {"notes": ["The free electrons' plasma energy is 4.58 eV (4.8 across c and 4.0 along c). The plasmon is given for light polarised across c, where the crystal conducts best. That polarisation's ε₁ first rises through zero at 1.38 eV, but with an ε₂ of 5.2 that is too damped to count as a plasmon. The lowest zero that is sharp, or has little loss, is the plasmon at 12.78 eV.", "Up to 8 eV, the mean ε₂ of the transitions between bands has local peaks of 7.1 at 0.9 eV and 24 at 2.4 eV. For light polarised across c, the ε₂ of the transitions between bands is already over 1 at 0.3 eV, the lowest energy that is looked at, so no onset is given. A clear window, in which it stays under 1 just above the plasmon, is looked for only where the plasmon lies under 5 eV.", "At 633 nm, by axis, ε is 15 + 6.8i across c and 31 + 10i along c. Depending on the polarisation, it reflects 37% across c and 50% along c, a contrast of 13 points.", "Between 0.5 and 5 eV, a small sphere of it in water absorbs with its most prominent peak at 1.34 eV, where its cross-section for each volume is 16 μm² per μm³ and ε is −0.64 + 5.8i for the polarisation that absorbs most. By 5 eV that cross-section has risen further, to 54. The sphere's plasmon needs ε₁ near −3.5 and a small ε₂.", "From 2.54 eV to 3.01 eV, ε₁ is negative for one polarisation and positive for another, and that is the widest of several such stretches. But to count as hyperbolic it has to be larger in size than ε₂ in both, and no such range is 0.05 eV wide. Within that stretch it comes nearest at 2.87 eV, where ε is 7.0 + 22i across c and −7.3 + 24i along c."]}, "run_times": {"this_property": ["r²SCAN single point with independent-particle optics (5 atoms, 576 k-points, 61 bands, k·p interpolation between the k-points): 49 s on 4 vCPUs (Intel Xeon)."]}}